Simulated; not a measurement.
{"formula": "KFe2I8", "space_group": "C2/m", "property": "orbital make-up of the electronic states", "method": {"name": "r²SCAN+U+rVV10 (U = 2.5 eV on Fe), with Löwdin's projections of the states", "program": "our DFT code", "known_error": "In our tests on eleven compounds of Cr to Ni, VASP's U, which acts on other orbitals than our DFT code's, gave the d states 1 to 9 points more of the valence edge, in one made the lowest empty state another band's, and moved the d states' centre up by up to 0.4 eV and the anion's p down by up to 0.6 in the five where those were compared, while another choice of orbitals often changes a share by 10 to 60% of itself."}, "notes": ["Our DFT code projects the states on free atoms' orbitals, made orthogonal by Löwdin's method, and our own script averages over energy, so counts and shares are approximate.", "A shell's centre is the mean energy of the middle 80% of its filled states, over all its element's atoms, and its marks are the means around their 10% and 90% points. Its count includes its share of the bonds, so a formally empty shell has one too.", "Energies are from the valence-band top, and states are counted down to −12 eV, or −17 for K 3p and I 5p. A shell may have gaps between its marks, so its centre is a mean and needn't be a level. Weight in a distant band can pull a mark far out, and the centre too.", "The U lowers the filled states of the shell that it acts on and raises the empty ones, so these figures depend on its size.", "The shares of the highest filled and the lowest empty state are means over any states that are degenerate with them. Those within 0.3 eV can differ, since a flatter band nearby can outweigh that state.", "The rest of the states lies in shells that aren't named, such as most elements' outer s, or in no orbital, as between the atoms. Most metals' empty p shells aren't projected on, so their neighbours' counts and shares take in part of that weight.", "These states are calculated without spin–orbit coupling, which would split I 5p.", "The remaining notes are on the crystal's structure and ground state.", "In our tests on five chlorides and bromides, the gap in r²SCAN with a U was up to 1.5 eV too narrow.", "With spin–orbit coupling a gap in r²SCAN+U+rVV10 is usually too narrow, so it needn't be nearer the real one than the gap without.", "r²SCAN+U+rVV10 can choose the wrong magnetic order, or give one to a crystal that really has none."], "caution": "The crystal's structure or ground state is in some doubt; see the notes after the results.", "structure": {"cell": {"a": 12.85, "b": 11.852, "c": 6.71, "beta": 100.15}, "sites": [["K", "2a", 0, 0, 0], ["Fe", "4i", 0.2312, 0, 0.6409], ["I", "4i", 0.2562, 0, 0.2742], ["I", "4i", 0.4342, 0, 0.7793], ["I", "8j", 0.1409, 0.179, 0.7291]], "relaxed_in": "r²SCAN+U+rVV10 (U = 2.5 eV on Fe)", "starting_structure": "a calculated one from the Alexandria database"}, "values": {"filled_shells": {"K 3p": {"electrons_per_atom": 6.0, "centre_eV": -12.87, "lower_mark_eV": -12.9, "upper_mark_eV": -12.7}, "Fe 3d": {"electrons_per_atom": 6.2, "centre_eV": -5.34, "lower_mark_eV": -6.1, "upper_mark_eV": -1.3}, "I 5p": {"electrons_per_atom": 5.4, "centre_eV": -1.41, "lower_mark_eV": -3.1, "upper_mark_eV": -0.3}}, "shares_within_0.3_eV_of_the_valence_band_top_percent": {"I 5p": 95, "Fe 3d": 4, "the rest": 1}, "shares_within_0.3_eV_of_the_conduction_band_bottom_percent": {"I 5p": 93, "Fe 3d": 3, "the rest": 4}, "shares_of_the_highest_filled_state_percent": {"I 5p": 98, "Fe 3d": 1, "the rest": 1}, "shares_of_the_lowest_empty_state_percent": {"I 5p": 92, "Fe 3d": 3, "the rest": 5}}, "ground_state": {"method": "r²SCAN+U+rVV10", "program": "our DFT code", "energy_above_hull_meV_per_atom": 142, "magnetic_order": "antiferromagnetic"}, "notes_on_the_results": {"notes": ["The highest energy at which K 3p holds most of the states is −12.83 eV, and the next band begins 0.05 eV above that.", "The remaining notes are on the crystal's structure and ground state.", "The ground state's band edges weren't searched for again with spin–orbit coupling, so its gap with that may be too wide."]}, "run_times": {"this_property": ["Our DFT code, r²SCAN+U+rVV10 single point with density of states (22 atoms, 48 k-points, 245-point k-mesh for the density of states, spin-polarised): 11 min on 16 vCPUs (Intel Xeon)."]}}